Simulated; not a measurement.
{"formula": "MgMnF4", "space_group": "C2/c", "property": "magnetic ordering temperature, exchange couplings and magnons", "method": {"name": "r²SCAN+U (U = 1.7 eV on Mn) fit to collinear orders' energies, with a classical Monte Carlo", "program": "The DFT code and UppASD 6.0.2", "known_error": "On oxides and fluorides with a U it was mostly too low, and came within a quarter of the measured ordering temperature for 7 of 9 in our first test but only 1 of 11 in a second, where it gave 0.1 to 2 times the measured one, and it was far too high for a ferromagnetic iodide."}, "notes": ["These values belong to the calculated collinear order, which may well not be the real one, and another order would have others.", "The couplings are from the energies of collinear orders, with the relaxed crystal held. 16 runs were made, in cells of up to 24 atoms. The k-meshes have 36 to 75 points.", "The magnons are from linear spin-wave theory without anisotropy.", "The Curie–Weiss temperature is much rougher than an ordering temperature, and can have the wrong sign where couplings compete.", "A coupling's neighbours are the number of such pairs that an atom of its first site has, on average.", "With the same couplings, quantum spins S would have mean-field and Curie–Weiss temperatures (S + 1)/S times as large as these classical ones.", "With a U the couplings and magnons may still be too strong. Classical spins order too low, which can hide that in the temperature.", "The remaining notes are on the crystal's structure and ground state.", "In our tests on five chlorides and bromides, the gap in r²SCAN with a U was up to 1.5 eV too narrow. We have tested no fluoride, whose gap may be several eV too narrow.", "r²SCAN+U can choose the wrong magnetic order, or give one to a crystal that really has none."], "caution": "Some of these results are doubtful; see the notes after them.", "structure": {"cell": {"a": 6.903, "b": 10.793, "c": 4.961, "beta": 132.11}, "sites": [["Mg", "4e", 0, 0.0874, 0.25], ["Mn", "4e", 0, 0.6497, 0.25], ["F", "8f", 0.1708, 0.206, 0.1705], ["F", "8f", 0.2359, 0.039, 0.7742]], "relaxed_in": "r²SCAN+U (U = 1.7 eV on Mn)", "starting_structure": "a calculated one from the Alexandria database"}, "values": {"neel_temperature_K": 4.3, "mean_field_temperature_K": 9.2, "curie_weiss_temperature_K": 6.0, "model_keeps_the_order": true, "magnon_bandwidth_meV": 1.8, "fastest_magnon_speed_km_per_s": 0.15, "slowest_magnon_speed_km_per_s": 0.05, "mean_spins_with_what_they_induce_μB": {"Mn": 5.0}, "chief_couplings": [{"pair": "Mn–Mn", "distance_Å": 3.36, "neighbours": 2, "spins": "parallel", "J_meV": 1.0}, {"pair": "Mn–Mn", "distance_Å": 4.07, "neighbours": 2, "spins": "opposed", "J_meV": -0.18}, {"pair": "Mn–Mn", "distance_Å": 4.96, "neighbours": 2, "spins": "parallel", "J_meV": -0.04}, {"pair": "Mn–Mn", "distance_Å": 5.85, "neighbours": 2, "spins": "parallel", "J_meV": 0.02}, {"pair": "Mn–Mn", "distance_Å": 6.43, "neighbours": 2, "spins": "opposed", "J_meV": -0.03}]}, "ground_state": {"method": "r²SCAN+U", "program": "dft", "energy_above_hull_meV_per_atom": 38, "magnetic_order": "antiferromagnetic", "kind_of_order_is_decided_in_this_method": false}, "notes_on_the_results": {"notes": ["They are fitted to E = −Σ J e·e over pairs of unit vectors, so a positive J favours parallel spins. There are 7 couplings, out to 6.4 Å, which take in those of longer bonds. Of the couplings, 2 are too small to tell from none, and taken as none. The fit has no separate term for one bond within that reach, at 6.13 Å, so its coupling is either missing or taken in by others. The fit misses the energies by 0.02 meV per spin, where those energies span 2.4 meV per spin.", "All of one atom's couplings add up to: Mn +2.37 meV. In such a sum each counts as positive where it favours this order. In the model, parallel spins lie 0.40 meV per spin above this order, with the structure held.", "In the model this order is stable against every small turn, so no spiral, canting or other order lies lower.", "The remaining notes are on the crystal's structure and ground state.", "Another structure of this formula, one from Alexandria in space group P2_1/c, lies 31 meV per atom below the crystal.", "The magnetic order is undecided, since the lowest states are too close to rank with confidence.", "The gap depends on the order: in r²SCAN+U and on the same k-points, another state, with a net moment of 5.0 μB per formula unit, has a gap that is 0.34 eV narrower."]}, "run_times": {"this_property": ["r²SCAN+U single point, 13 runs (24 atoms, spin-polarised): from 5 s (40 k-points) to 34 s (45 k-points) on 16 vCPUs, summing to 2.1 min.", "r²SCAN+U single point, 3 runs (spin-polarised): from 9 s (12 atoms, 75 k-points) to 14 s (24 atoms, 36 k-points) on 4 vCPUs (AMD EPYC), summing to 33 s.", "UppASD, classical Heisenberg Monte Carlo temperature scan with the model's ground state and spin waves (4 spins and 20 couplings per cell, supercells of some thousands of spins): 17 s on 16 vCPUs (Intel Xeon).", "Together these used 41 vCPU-minutes."]}}